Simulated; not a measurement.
{"material": "amorphous SiO₂/largely crystalline HfO₂ with an oxide layer of 75% Ba and 25% Mg", "family": "dipole layers between amorphous silica and largely crystalline hafnia", "design": {"dopant": "Ba", "codopant": "Mg", "share": 25}, "added_cations_1e14_per_cm2": {"Ba": 5.44, "Mg": 1.81}, "method": "Learned potentials made this structure. NEP89 quenched the two films, and PET-MAD relaxed them, and then, with every mass set to 25 u, melted the middle of the stack at 5000 K, held it at 3200 K for 4.5 ps, cooled it to 1400 K in 9 ps and then to 100 K, and relaxed it. r²SCAN at 500 eV (PAW, Γ point, dipole correction) then relaxed it for up to 12 steps, towards 0.12 eV/Å. Atoms tagged 0 stayed where the potentials put them, and those tagged 2 moved as one body. The undoped stacks' and crystalline oxides' values were calculated beforehand in the DFT code, with the same PAW files. A threshold shift is the vacuum step of a blank, which is the same stack with a layer of HfO₂, less this stack's.", "check_against_measurements": "This method missed its check: for six elements, differences between mean shifts were 0.32 V off, where 0.25 was allowed and predicting no change gives 0.44. That supports a large change's direction, and not its size. The other quantities are unchecked. No measured shift was compared for Ba.", "limits": "There is no silicon channel, gate metal or fixed charge, and the layer was put at the interface by hand. The potentials have no explicit long-range electrostatics. PET-MAD's energies favour large dipoles more than r²SCAN's do, so it probably exaggerates differences between layers. The slab's free faces can set its gap. The melt's height is fixed by an assumed volume for each oxide, which the added thickness mostly repeats.", "note": "This is one small glass. Its step scatters from glass to glass by 0.6 to 1.2 V, depending on the layer, so only the mean of many is a prediction. A state's shares are as the DFT code divides it among the atoms, and another division would give other shares.", "zero_of_the_shifts": "The blank only adds HfO₂ to HfO₂, which should shift nothing, yet its vacuum step lies 0.26 ± 0.05 V from that of the stack with no layer, for an unknown cause. So the zero of these shifts is unsure by about that much, and those from the blank were mostly more negative than the measured ones.", "threshold_shift_of_all_cells_V": {"mean": -1.314, "standard_error": 0.082, "cells": 126, "mean_from_the_stack_with_no_layer": -1.048}, "r2SCAN": {"vacuum_step_hafnia_less_silica_eV": -0.005, "slab_gap_eV": 3.854, "highest_filled_state_shares": {"O": 0.91, "Si": 0.0, "Hf": 0.0, "Ba": 0.07, "Mg": 0.02}, "lowest_empty_state_shares": {"O": 0.72, "Si": 0.21, "Hf": 0.01, "Ba": 0.06, "Mg": 0.01}, "threshold_shift_V": -1.011, "largest_force_left_eV_per_angstrom": 0.095, "dopants": {"Ba": {"effective_coordination_number": 5.36, "oxygen_bond_angstrom": 2.699, "share_of_its_oxygens_on_Si": 0.52, "share_of_its_oxygens_on_Hf": 0.52}, "Mg": {"effective_coordination_number": 3.84, "oxygen_bond_angstrom": 1.971, "share_of_its_oxygens_on_Si": 0.14, "share_of_its_oxygens_on_Hf": 0.71}}, "Si_O_Si_bridges": 44, "oxygens_on_one_Si": 8, "O_O_bonds": 0}, "structure_from_the_learned_potentials": {"cell_angstrom": [10.5, 10.5, 30.0], "elements": "O Si O O O Si Si Si Si O O Si O O O O Si O O O O O O Si O Si O O O O O Si O O O O Si O O Si O O Si O Si Si O O O Si Si Si Si O Si Si O Si O O O Si Si O O O O O O O O O O Hf O O O Hf Hf Hf O O O Hf O O O O Hf Hf Hf Hf O Hf Hf O O O O O Hf Hf O O O Hf Hf Hf O O O O O O O Hf O O O O O O O Hf O O Hf Hf Hf O O Hf O O O O Hf O O O O O O Hf O Ba O Ba O Ba O Mg Mg O O O O Ba Ba Ba", "tags": "1001110111111100000110001101011101111010101110000101000111010000011100012222111221212111111121221122212122212222111211122112121221112211221122121111111111111111", "positions_angstrom": [[4.841, 9.811, 12.546], [4.524, 10.298, 6.156], [1.972, 4.996, 6.702], [3.626, 0.074, 10.281], [1.9, 5.158, 10.82], [3.566, 3.247, 12.665], [3.104, 3.962, 7.272], [10.076, 6.874, 12.634], [6.214, 8.973, 12.869], [0.981, 8.789, 10.451], [0.556, 5.575, 13.006], [0.85, 9.381, 11.975], [4.195, 3.866, 13.981], [7.544, 4.18, 11.174], [4.598, 0.019, 7.794], [3.506, 0.895, 5.493], [0.924, 6.164, 7.167], [7.426, 4.479, 6.549], [9.435, 8.549, 8.866], [10.18, 3.669, 11.351], [7.49, 9.838, 12.308], [1.912, 10.171, 7.098], [0.801, 6.593, 8.736], [9.848, 1.529, 6.5], [8.824, 6.778, 13.574], [7.014, 3.338, 16.265], [3.828, 8.836, 5.932], [8.351, 1.822, 12.056], [4.62, 3.964, 6.605], [6.776, 2.144, 15.209], [4.286, 6.383, 10.393], [0.023, 7.662, 9.721], [3.237, 8.404, 8.45], [3.859, 1.644, 12.531], [7.138, 4.972, 15.884], [1.914, 3.333, 12.702], [3.651, 0.162, 11.912], [7.57, 10.186, 7.749], [8.74, 3.89, 13.577], [2.565, 8.672, 6.976], [10.124, 10.432, 12.147], [9.697, 3.078, 6.907], [8.728, 3.394, 12.078], [6.05, 7.621, 11.917], [5.637, 7.293, 10.377], [2.15, 1.126, 6.376], [9.974, 0.565, 7.813], [9.91, 5.659, 6.783], [6.497, 2.114, 7.136], [3.422, 5.016, 10.267], [7.138, 0.727, 6.566], [8.609, 0.292, 11.662], [8.919, 4.444, 7.255], [8.658, 4.427, 8.874], [4.135, 9.626, 9.079], [7.302, 4.812, 9.679], [5.395, 8.72, 9.659], [0.984, 4.428, 11.939], [6.092, 4.233, 8.751], [2.204, 10.136, 12.426], [2.488, 2.455, 7.272], [8.942, 10.105, 8.632], [6.124, 3.7, 7.208], [1.508, 7.546, 6.493], [8.492, 1.073, 5.721], [6.884, 6.385, 9.838], [8.589, 0.221, 10.061], [9.831, 6.875, 10.985], [3.309, 4.565, 8.737], [6.03, 0.002, 5.62], [0.724, 1.404, 5.643], [4.124, 3.946, 11.285], [3.592, 2.7, 22.689], [5.342, 3.817, 22.97], [0.096, 5.227, 22.489], [5.336, 5.188, 24.439], [0.386, 6.923, 19.414], [7.069, 0.161, 20.324], [7.087, 5.406, 20.411], [7.095, 1.234, 24.08], [7.093, 10.477, 22.498], [8.84, 1.283, 20.494], [1.841, 10.438, 24.452], [5.368, 2.763, 19.078], [7.09, 7.951, 22.681], [5.292, 7.358, 17.197], [3.239, 6.78, 19.146], [5.329, 1.308, 20.562], [1.855, 8.221, 18.815], [3.592, 0.218, 20.274], [10.492, 5.242, 20.396], [1.802, 2.716, 18.628], [3.581, 5.228, 22.489], [8.816, 2.733, 19.0], [8.846, 3.816, 22.973], [8.839, 5.19, 24.44], [0.031, 1.559, 18.6], [5.296, 4.002, 20.818], [8.848, 10.438, 24.45], [5.343, 10.439, 24.453], [5.34, 9.069, 22.98], [3.67, 5.272, 20.402], [3.589, 10.476, 22.496], [3.67, 9.336, 18.77], [0.095, 2.701, 22.691], [3.586, 6.479, 24.074], [1.843, 3.818, 22.977], [0.102, 0.22, 20.247], [0.094, 10.478, 22.492], [0.089, 7.952, 22.684], [5.346, 2.381, 24.5], [1.835, 7.631, 24.504], [8.878, 3.958, 20.812], [5.33, 9.307, 20.828], [1.851, 1.366, 20.342], [3.594, 1.231, 24.08], [7.114, 4.027, 18.999], [8.818, 6.486, 20.685], [5.558, 3.296, 17.077], [1.845, 2.38, 24.507], [5.34, 7.628, 24.502], [10.494, 9.351, 18.664], [0.069, 4.089, 18.746], [7.088, 6.481, 24.069], [3.568, 4.083, 18.797], [7.085, 5.227, 22.485], [5.31, 7.984, 19.118], [8.841, 9.069, 22.976], [0.095, 1.23, 24.08], [1.884, 2.81, 16.669], [1.552, 7.769, 16.905], [8.893, 7.918, 19.233], [7.097, 2.702, 22.686], [8.836, 7.631, 24.501], [7.074, 9.241, 18.856], [1.832, 4.36, 20.82], [1.838, 9.069, 22.977], [3.588, 7.952, 22.69], [1.817, 9.316, 20.73], [3.692, 1.553, 18.566], [1.839, 5.189, 24.451], [8.844, 2.381, 24.507], [8.874, 9.282, 20.803], [0.089, 6.483, 24.074], [9.614, 10.2, 15.692], [3.488, 5.74, 16.648], [0.56, 8.144, 12.963], [4.09, 1.756, 15.699], [8.526, 3.068, 16.922], [10.231, 1.837, 15.174], [8.885, 7.512, 17.11], [7.066, 6.614, 16.983], [10.375, 8.781, 16.643], [7.051, 1.488, 18.696], [7.155, 6.764, 18.909], [6.304, 8.541, 14.372], [5.328, 6.523, 20.561], [7.256, 10.108, 16.232], [9.807, 5.401, 15.664], [6.514, 5.464, 13.448]]}, "structure_after_r2SCAN": {"cell_angstrom": [10.5, 10.5, 30.0], "elements": "O Si O O O Si Si Si Si O O Si O O O O Si O O O O O O Si O Si O O O O O Si O O O O Si O O Si O O Si O Si Si O O O Si Si Si Si O Si Si O Si O O O Si Si O O O O O O O O O O Hf O O O Hf Hf Hf O O O Hf O O O O Hf Hf Hf Hf O Hf Hf O O O O O Hf Hf O O O Hf Hf Hf O O O O O O O Hf O O O O O O O Hf O O Hf Hf Hf O O Hf O O O O Hf O O O O O O Hf O Ba O Ba O Ba O Mg Mg O O O O Ba Ba Ba", "tags": "1001110111111100000110001101011101111010101110000101000111010000011100012222111221212111111121221122212122212222111211122112121221112211221122121111111111111111", "positions_angstrom": [[4.891, 9.843, 12.522], [4.524, 10.298, 6.156], [1.972, 4.996, 6.702], [3.627, 0.072, 10.274], [1.904, 5.224, 10.808], [3.483, 3.256, 12.612], [3.104, 3.962, 7.272], [10.048, 6.865, 12.646], [6.244, 8.96, 12.847], [1.004, 8.771, 10.444], [0.538, 5.566, 12.986], [0.87, 9.357, 11.972], [3.973, 3.945, 13.947], [7.496, 4.153, 11.133], [4.598, 0.019, 7.794], [3.506, 0.895, 5.493], [0.924, 6.164, 7.167], [7.426, 4.479, 6.549], [9.435, 8.549, 8.866], [10.125, 3.75, 11.261], [7.528, 9.847, 12.339], [1.912, 10.171, 7.098], [0.801, 6.593, 8.736], [9.848, 1.529, 6.5], [8.767, 6.784, 13.535], [6.656, 3.261, 15.958], [3.828, 8.836, 5.932], [8.416, 1.826, 12.042], [4.62, 3.964, 6.605], [6.399, 2.175, 14.798], [4.314, 6.396, 10.364], [0.022, 7.658, 9.728], [3.237, 8.404, 8.45], [3.816, 1.656, 12.504], [6.835, 4.905, 15.709], [1.834, 3.28, 12.546], [3.67, 0.163, 11.908], [7.57, 10.186, 7.749], [8.701, 3.921, 13.524], [2.565, 8.672, 6.976], [10.168, 10.438, 12.1], [9.697, 3.078, 6.907], [8.711, 3.416, 12.033], [6.092, 7.654, 11.846], [5.664, 7.31, 10.327], [2.15, 1.126, 6.376], [9.974, 0.565, 7.813], [9.91, 5.659, 6.783], [6.497, 2.114, 7.136], [3.421, 5.044, 10.259], [7.138, 0.727, 6.566], [8.639, 0.289, 11.663], [8.919, 4.444, 7.255], [8.658, 4.427, 8.874], [4.135, 9.626, 9.079], [7.3, 4.821, 9.662], [5.417, 8.731, 9.604], [0.944, 4.459, 11.876], [6.092, 4.233, 8.751], [2.245, 10.078, 12.43], [2.488, 2.455, 7.272], [8.942, 10.105, 8.632], [6.124, 3.7, 7.208], [1.508, 7.546, 6.493], [8.492, 1.073, 5.721], [6.904, 6.398, 9.781], [8.577, 0.212, 10.059], [9.825, 6.877, 10.982], [3.309, 4.565, 8.737], [6.03, 0.002, 5.62], [0.724, 1.404, 5.643], [4.108, 3.955, 11.26], [3.2, 2.52, 22.343], [4.951, 3.636, 22.624], [-0.296, 5.047, 22.143], [4.944, 5.007, 24.093], [-0.02, 6.789, 19.057], [6.682, -0.003, 20.001], [6.702, 5.279, 20.064], [6.703, 1.054, 23.734], [6.701, 10.297, 22.152], [8.459, 1.123, 20.171], [1.45, 10.257, 24.106], [5.001, 2.627, 18.791], [6.698, 7.771, 22.335], [4.85, 7.235, 16.857], [2.818, 6.646, 18.841], [4.941, 1.155, 20.244], [1.462, 8.078, 18.45], [3.206, 0.055, 19.952], [10.089, 5.117, 20.058], [1.452, 2.647, 18.435], [3.189, 5.047, 22.143], [8.432, 2.586, 18.708], [8.454, 3.635, 22.627], [8.447, 5.01, 24.094], [-0.303, 1.474, 18.324], [4.916, 3.864, 20.497], [8.456, 10.258, 24.104], [4.951, 10.258, 24.107], [4.948, 8.888, 22.634], [3.293, 5.144, 20.07], [3.198, 10.296, 22.15], [3.266, 9.203, 18.413], [-0.297, 2.52, 22.345], [3.194, 6.298, 23.728], [1.451, 3.638, 22.631], [-0.267, 0.075, 19.928], [-0.298, 10.298, 22.146], [-0.303, 7.772, 22.338], [4.954, 2.2, 24.154], [1.443, 7.451, 24.158], [8.512, 3.81, 20.481], [4.928, 9.146, 20.48], [1.485, 1.221, 20.067], [3.202, 1.051, 23.734], [6.742, 3.87, 18.696], [8.426, 6.346, 20.346], [5.217, 3.141, 16.787], [1.454, 2.2, 24.161], [4.949, 7.448, 24.156], [10.119, 9.246, 18.323], [-0.387, 4.019, 18.37], [6.696, 6.301, 23.723], [3.262, 3.962, 18.476], [6.694, 5.046, 22.139], [4.91, 7.841, 18.759], [8.449, 8.888, 22.63], [-0.297, 1.049, 23.734], [1.558, 2.852, 16.455], [1.132, 7.587, 16.556], [8.51, 7.792, 18.897], [6.705, 2.521, 22.34], [8.444, 7.45, 24.155], [6.674, 9.11, 18.507], [1.435, 4.139, 20.392], [1.447, 8.888, 22.631], [3.196, 7.771, 22.344], [1.427, 9.153, 20.384], [3.288, 1.436, 18.268], [1.448, 5.008, 24.105], [8.452, 2.201, 24.161], [8.48, 9.131, 20.464], [-0.303, 6.302, 23.728], [9.386, 10.215, 15.375], [3.166, 5.507, 16.259], [0.545, 8.133, 12.959], [3.708, 1.62, 15.536], [8.132, 2.852, 16.622], [10.047, 1.866, 14.956], [8.528, 7.478, 16.798], [6.687, 6.693, 16.574], [10.014, 8.694, 16.261], [6.672, 1.335, 18.394], [6.78, 6.629, 18.537], [6.276, 8.444, 14.325], [4.945, 6.378, 20.197], [7.071, 10.284, 16.039], [9.614, 5.308, 15.823], [6.429, 5.43, 13.314]]}, "run_times": ["melt and quench of 2 cells with the learned potential PET-MAD, 64 runs (160 atoms): 1,938 to 5,224 s each on 4 vCPUs (AMD EPYC, Intel Xeon).", "r²SCAN relaxation, 127 runs (160 atoms): 118 to 1,087 s each on 16 vCPUs (AMD EPYC, Intel Xeon).", "HSE06 single point, 4 runs (160 atoms): 480 to 941 s each on 16 vCPUs (AMD EPYC, Intel Xeon)."]}